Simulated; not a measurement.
{"step": "H2* + F* → HF* + H*", "face": "Ru(0001)", "about": "Part of a network of reactions for the thermal atomic layer deposition of Ru on itself. The slab was cut from the crystal at rev-vdW-DF2's lattice (a = 2.711, c = 4.276 Å), and is 6.4 Å thick, with its lowest 50% of atoms held. In rev-vdW-DF2's tests of this slab with Cl, CO and an adatom, a finer k-mesh than the energies' moved an energy of adsorption by up to 0.01 eV (0.5%), a wider cell (where the site was the same) by 0.01 eV (0.6%), and more held layers by 0.07 eV (3.3%), where the percentages are of those energies' mean size.", "method": "Plane-wave PAW DFT in our DFT code. rev-vdW-DF2 made the structures and vibrations, from starts that learned potentials proposed, and r²SCAN+rVV10, optB88-vdW and RPBE are single points on those structures. optB88-vdW is close kin to rev-vdW-DF2, so their agreement shows little, and RPBE has no dispersion, so it binds large fragments too weakly. A star marks what is adsorbed. Each fragment is alone in its cell on a clean face, where a film that grows is crowded and rough. Energies are electronic, with no zero-point energy unless they say so. The slab is Ru64, with its lowest 32 atoms held, in a cell of 1.02 nm² by 22.5 Å, with a dipole correction. Its k-mesh is 2×2 shifted for structures and 3×3 shifted for energies, which are extrapolated from a Gaussian smearing of 0.2 eV. Each energy had a search for lower electronic states. rev-vdW-DF2's also tested for a magnet, and the other methods have spin only where it found one. Wavenumbers are with the slab held still, so by the reduced mass the stretch of a bond to one of its atoms is too low, by up to about half where that atom is much the lighter. Reactants and products are each at their lowest found, and apart, from runs that aren't among those timed here. For a metal complex that any cycle doses, a whole silane, H2, O2, O3 and N2O, that is only among the forms in which it lands from the gas. Atoms count as bonded within 1.22 times the sum of their covalent radii plus 0.1 Å, and hollows of different stacking aren't told apart.", "search": "The learned potential PET-MAD began 18 scans and 40 guesses with the bonds half made, and refined the lowest, which it also tried at 24 other places. Another learned potential climbed from 32 copies of the lowest tops. DFT tried 1 of the lowest paths, and a lower one may exist. Moves between sites and conformers are taken to be faster than the step. One calculator jumped between all these structures, which is the likely cause of any warning on its trajectory's energy.", "known_errors": ["Against 15 barriers of small molecules on Ru, Rh, Ir and NiAl, derived from measurements (three are those of functionals that match molecular beams, one of them RPBE), the mean absolute error was 0.41 eV (46% of the mean size) in rev-vdW-DF2, 0.50 (55%) in r²SCAN+rVV10, 0.35 (39%) in optB88-vdW and 0.16 (18%) in RPBE. On average rev-vdW-DF2 put the 7 from the gas 0.56 eV (77%) too low, the 5 splittings on the surface 0.29 eV (31%) too low and the 3 recombinations 0.28 eV (22%) too high. In rev-vdW-DF2, 29 differences between them of over 0.2 eV (0.87 on average) were 58% off, and 86% had the right sign. So rev-vdW-DF2 missed our pass mark (0.2 eV and 25%, with differences under 50% off and 85% right in sign). RPBE met it. Trends between faces are barely tested. No measured case had a halogen, a precursor or a large ligand, or was on Mo or a silicide.", "A random 162 steps were searched again on PET-MAD alone, about three times as hard and from another seed. In rev-vdW-DF2 its top was over 0.1 eV lower (about 14% of a typical barrier) in 24, and that much higher in 11. Only 10 of the lower ones were converged saddles that lead to the products, and those were at most 0.5 eV lower.", "As a test of the program alone, VASP made r²SCAN+rVV10 single points on the same structures for 1099 steps of smaller fragments without spin. Its barriers differed from our DFT code's by a mean 0.004 eV (0.6% of their mean size), and by at most 0.03."], "outcome": "The top is a saddle that was converged on DFT's forces, with a negative curvature along its mode. DFT relaxations from its two sides gave the structures before and after it. Those could stop at 0.05 eV/Å, so either may be a shelf and no true minimum.", "top_above_the_reactants_eV": {"rev-vdW-DF2": 0.42, "r²SCAN+rVV10": 0.52, "optB88-vdW": 0.42, "RPBE": 0.35, "range": "0.17 eV, 40% of their mean size (0.10 eV without RPBE)"}, "reaction_energy_eV": {"rev-vdW-DF2": 0.08, "r²SCAN+rVV10": 0.18, "optB88-vdW": 0.11, "RPBE": -0.09, "range": "0.27 eV, 235% of their mean size (0.10 eV without RPBE)", "signs": "differ, but only by RPBE's"}, "rates": {"about": "By transition-state theory, at kT/h over the highest in free energy of the top and the two sides, with no tunnelling, diffusion or count of equivalent paths. Where two fragments meet, a constant is per site, and is to be multiplied by both coverages. The adsorbate's atoms vibrate harmonically on a rigid slab, with imaginary modes and those under 50 cm⁻¹ raised to that, which understates the entropy of what is loosely bound.", "°C": [200, 300, 400], "forward": {"rev-vdW-DF2_zero_point_change_to_the_top_eV": -0.02, "rev-vdW-DF2_prefactor_over_the_top_at_300_°C_per_s": "1.8e+12", "log10_rate_constant_per_s": {"rev-vdW-DF2": [8.1, 8.8, 9.3], "r²SCAN+rVV10": [7.0, 7.9, 8.5], "optB88-vdW": [8.0, 8.8, 9.3], "RPBE": [8.8, 9.4, 9.8], "range": [1.8, 1.5, 1.3], "range_without_RPBE": [1.1, 0.9, 0.8]}}, "backward": {"rev-vdW-DF2_zero_point_change_to_the_top_eV": -0.07, "rev-vdW-DF2_prefactor_over_the_top_at_300_°C_per_s": "5.9e+11", "log10_rate_constant_per_s": {"rev-vdW-DF2": [8.9, 9.4, 9.7], "r²SCAN+rVV10": [8.9, 9.4, 9.7], "optB88-vdW": [9.3, 9.7, 10.0], "RPBE": [7.8, 8.5, 9.0], "range": [1.5, 1.2, 1.0], "range_without_RPBE": [0.4, 0.3, 0.3]}}}, "in_rev-vdW-DF2": {"apart": {"H2*": "H to 1 Ru (×2)", "F*": "F to 3 Ru", "HF*": "no bond to the slab", "H*": "H to 3 Ru"}, "along_the_path": {"before": {"eV_against_the_top_on_the_structures_mesh": -0.31, "parting_H1–H2_Å": 0.9, "forming_H1–F3_Å": 2.94, "bonded": "H to 1 Ru (×2); F to 1 Ru"}, "top": {"eV_against_the_top_on_the_structures_mesh": 0.0, "parting_H1–H2_Å": 1.01, "forming_H1–F3_Å": 1.28, "bonded": "H to 1 Ru; F to 1 Ru"}, "after": {"eV_against_the_top_on_the_structures_mesh": -0.14, "parting_H1–H2_Å": 1.46, "forming_H1–F3_Å": 0.99, "bonded": "H to 1 Ru; F to 1 Ru"}}, "at_the_top": {"bonds_to_the_slab_Å": {"H2–Ru(s)": [1.74], "F3–Ru(s)": [2.13]}, "bader_charge_e": -0.5, "bader_charges_e": {"H1": 0.4, "H2": -0.24, "F3": -0.66}, "work_function_eV": {"clean": 5.3, "with_it": 5.45}, "d_band_centre_of_the_bonded_atoms_when_clean_eV": -1.46, "largest_move_of_a_slab_atom_Å": 0.04, "wavenumbers_cm-1": "808i 75 185 340 410 876 889 1378 1694", "structure_Å": "H1 0.00 0.00 1.82; H2 -0.51 -0.87 1.77; F3 0.63 1.07 2.10; Ru(s) -0.54 -0.90 0.04; Ru(s) 0.82 1.46 0.02"}}, "run_times": ["a search for a fragment's poses with the learned potential PET-MAD (66 atoms): 158 s on 16 vCPUs (AMD EPYC).", "a search for a step's saddles with the learned potential PET-MAD (67 atoms): 1,416 s on 16 vCPUs (AMD EPYC).", "rev-vdW-DF2 search for a saddle and its ends in our DFT code, with the learned potential PET-MAD choosing the steps (67 atoms): 429 s on 16 vCPUs (AMD EPYC).", "rev-vdW-DF2 relaxation of a slab in our DFT code (64 atoms): 29 s on 16 vCPUs (AMD EPYC).", "rev-vdW-DF2 single point on a slab in our DFT code, with a search for lower electronic states, 3 runs (64 to 67 atoms): 16 to 398 s each on 16 vCPUs (AMD EPYC).", "r²SCAN+rVV10 single point on a slab in our DFT code, with a search for lower electronic states, 2 runs (64 to 67 atoms): 130 to 181 s each on 16 vCPUs (AMD EPYC).", "optB88-vdW single point on a slab in our DFT code, with a search for lower electronic states, 2 runs (64 to 67 atoms): 32 to 59 s each on 16 vCPUs (AMD EPYC).", "RPBE single point on a slab in our DFT code, with a search for lower electronic states, 2 runs (64 to 67 atoms): 24 to 63 s each on 16 vCPUs (AMD EPYC).", "searches for saddles and their ends with a learned potential, and not DFT (67 atoms): 9 s on one shared H100.", "rev-vdW-DF2 force constants of an adsorbate by finite differences in our DFT code (67 atoms): 277 s on 16 vCPUs (AMD EPYC)."]}